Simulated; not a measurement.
{"formula": "Cr4GeAsN2", "space_group": "P-6m2", "property": "altermagnetism and spin splitting", "method": {"name": "r²SCAN", "program": "dft", "known_error": "Its classing of a given order agreed with a second analysis for all 137 antiferromagnets in our tests, so it is as sure as the calculated order and structure."}, "notes": ["The remaining notes are on the crystal's structure and ground state.", "r²SCAN can give a metal moments that are too large, or that the real one lacks, and can choose the wrong order."], "caution": "Some of these results are doubtful; see the notes after them.", "structure": {"cell": {"a": 3.078, "c": 11.645}, "sites": [["Cr", "2g", 0, 0, 0.3477], ["Cr", "2h", "1/3", "2/3", 0.1715], ["Ge", "1a", 0, 0, 0], ["As", "1d", "1/3", "2/3", 0.5], ["N", "2i", "2/3", "1/3", 0.2512]], "relaxed_in": "r²SCAN", "starting_structure": "a calculated one from the Open Quantum Materials Database"}, "values": {"is_altermagnet": false, "largest_spin_moment_within_a_sphere_μB": 2.47, "best_other_order_less_best_altermagnet_meV_per_magnetic_atom": null}, "ground_state": {"method": "r²SCAN", "program": "dft", "energy_above_hull_meV_per_atom": 140, "magnetic_order": "antiferromagnetic"}, "notes_on_the_results": {"notes": ["In the calculated order, spins are opposed in all of the Cr1–Cr2 pairs at 2.72 Å and in none of the Cr1–Cr1 pairs at 3.08 Å. An element's sites are numbered as they come in the structure. The real crystal's pattern can be another.", "It isn't an altermagnet, since a translation takes one spin's atoms to the other's, which makes the two spins' bands the same at every k-point. Of the orders that were searched, the best altermagnet lies within 4 meV per Cr of it, which is too close to rank. That compares the best order of each sort on the structure and k-points of the search's rougher runs, and so leaves out what each gains by relaxing."]}}